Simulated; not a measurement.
{"series": "The ions of MCp(C2H4)2, in the gas", "what_changes": "the central atom, M", "about": "These values are gathered from the members' own records, and the series may have further members that aren't given here. A pair of members is compared in the methods that have both. The methods disagree on it if two put it in opposite orders, each by more than any stated margin, and it's otherwise too close to tell if one is within that margin. Signs are counted likewise. A percentage is null where the mean size is within the margin. Agreement between methods doesn't show that they're right.", "quantities": [{"quantity": "the vertical ionisation energy, in eV", "methods_and_checks": ["Single points in PySCF, in a triple-zeta basis with diffuse functions (quadruple zeta for CCSD(T)), on ωB97X-D3(BJ) structures, with a shared spin–orbit shift and, unless the value is vertical, zero-point energy. A member may never have been made. The check that follows covers only the members that are marked as within it. On 24 measured vertical ionisation energies of transition metals' compounds (d⁰ and d¹⁰ halides and oxides, metallocenes and two carbonyls), ωB97M-V is off by a mean of 0.22 eV (2.3%), which passes the limit of 5% that was set beforehand, as do its trends."], "members": [{"member": "CoCp(C2H4)2", "note": "In the reference determinant of B2GP-PLYP-D3(BJ), CoCp(C2H4)2⁺ at the neutral's structure is a mixture of spins (⟨S²⟩ is 0.90, against 0.75 for a pure doublet), which makes B2GP-PLYP-D3(BJ) less sure.", "ωB97M-V": 6.82, "PBE0-D3(BJ)": 6.73, "r²SCAN-D4": 6.95, "B2GP-PLYP-D3(BJ)": 7.53}, {"member": "RhCp(C2H4)2", "ωB97M-V": 7.38, "PBE0-D3(BJ)": 7.3, "r²SCAN-D4": 7.28, "B2GP-PLYP-D3(BJ)": 7.39}, {"member": "IrCp(C2H4)2", "ωB97M-V": 7.55, "PBE0-D3(BJ)": 7.46, "r²SCAN-D4": 7.41, "B2GP-PLYP-D3(BJ)": 7.54}], "agreement": {"margin": 0.05, "all methods": {"on_each_member's_sign": {"agree": 3, "disagree": 0}, "on_each_pair's_order": {"agree": 1, "disagree": 1, "too_close_to_tell": 1}}, "PBE0-D3(BJ) against ωB97M-V": {"on_each_member's_sign": {"agree": 3, "disagree": 0}, "on_each_pair's_order": {"agree": 3, "disagree": 0}, "mean_difference": -0.0867, "mean_absolute_difference_as_percent_of_the_mean_size": 1.2, "mean_absolute_difference_in_changes_between_members_as_percent_of_their_mean_size": 1.4}, "r²SCAN-D4 against ωB97M-V": {"on_each_member's_sign": {"agree": 3, "disagree": 0}, "on_each_pair's_order": {"agree": 3, "disagree": 0}, "mean_difference": -0.0367, "mean_absolute_difference_as_percent_of_the_mean_size": 1.7, "mean_absolute_difference_in_changes_between_members_as_percent_of_their_mean_size": 37.0}, "B2GP-PLYP-D3(BJ) against ωB97M-V": {"on_each_member's_sign": {"agree": 3, "disagree": 0}, "on_each_pair's_order": {"agree": 1, "disagree": 1, "too_close_to_tell": 1}, "mean_difference": 0.237, "mean_absolute_difference_as_percent_of_the_mean_size": 3.4, "mean_absolute_difference_in_changes_between_members_as_percent_of_their_mean_size": 98.6}}}, {"quantity": "the adiabatic ionisation energy, in eV", "methods_and_checks": ["Single points in PySCF, in a triple-zeta basis with diffuse functions (quadruple zeta for CCSD(T)), on ωB97X-D3(BJ) structures, with a shared spin–orbit shift and, unless the value is vertical, zero-point energy. A member may never have been made. Each ion has the lowest form that any start reached. Other isomers weren't searched for, and may lie lower. The check that follows covers only the members that are marked as within it. On 23 measured adiabatic ionisation energies of transition metals' compounds (small oxides, carbonyls, Cp compounds and three monofluorides), ωB97M-V is off by a mean of 0.22 eV (2.9%), which passes the limit of 5% that was set beforehand, as do its trends."], "members": [{"member": "CoCp(C2H4)2", "note": "The double hybrid lies 0.98 eV outside the other functionals' range for this value. Either side may be wrong, as where one determinant describes a species badly. In B2GP-PLYP-D3(BJ) the adiabatic ionisation energy is above the vertical one, by up to 0.11 eV in electronic energy, which a method's own lowest structures and states couldn't give. These are single points on ωB97X-D3(BJ)'s, so at least one of the two values is poor there. Its own record has more doubts.", "ωB97M-V": 6.28, "PBE0-D3(BJ)": 6.36, "r²SCAN-D4": 6.64, "B2GP-PLYP-D3(BJ)": 7.62}, {"member": "RhCp(C2H4)2", "ωB97M-V": 6.77, "PBE0-D3(BJ)": 6.83, "r²SCAN-D4": 6.84, "B2GP-PLYP-D3(BJ)": 7.02}, {"member": "IrCp(C2H4)2", "ωB97M-V": 6.98, "PBE0-D3(BJ)": 6.99, "r²SCAN-D4": 6.95, "B2GP-PLYP-D3(BJ)": 7.08}], "agreement": {"margin": 0.05, "all methods": {"on_each_member's_sign": {"agree": 3, "disagree": 0}, "on_each_pair's_order": {"agree": 1, "disagree": 2}}, "PBE0-D3(BJ) against ωB97M-V": {"on_each_member's_sign": {"agree": 3, "disagree": 0}, "on_each_pair's_order": {"agree": 3, "disagree": 0}, "mean_difference": 0.05, "mean_absolute_difference_as_percent_of_the_mean_size": 0.7, "mean_absolute_difference_in_changes_between_members_as_percent_of_their_mean_size": 10.0}, "r²SCAN-D4 against ωB97M-V": {"on_each_member's_sign": {"agree": 3, "disagree": 0}, "on_each_pair's_order": {"agree": 3, "disagree": 0}, "mean_difference": 0.133, "mean_absolute_difference_as_percent_of_the_mean_size": 2.3, "mean_absolute_difference_in_changes_between_members_as_percent_of_their_mean_size": 55.7}, "B2GP-PLYP-D3(BJ) against ωB97M-V": {"on_each_member's_sign": {"agree": 3, "disagree": 0}, "on_each_pair's_order": {"agree": 1, "disagree": 2}, "mean_difference": 0.563, "mean_absolute_difference_as_percent_of_the_mean_size": 8.4, "mean_absolute_difference_in_changes_between_members_as_percent_of_their_mean_size": 177.1}}}, {"quantity": "the adiabatic electron affinity, in eV", "methods_and_checks": ["Single points in PySCF, in a triple-zeta basis with diffuse functions (quadruple zeta for CCSD(T)), on ωB97X-D3(BJ) structures, with a shared spin–orbit shift and, unless the value is vertical, zero-point energy. A member may never have been made. Each ion has the lowest form that any start reached. Other isomers weren't searched for, and may lie lower. The check that follows covers only the members that are marked as within it. On 36 measured adiabatic electron affinities of transition metals' compounds (mostly oxides and carbonyls, with only two halides), ωB97M-V is off by a mean of 0.20 eV (9.8%), which passes the limit of 12% that was set beforehand, as do its trends."], "members": [{"member": "CoCp(C2H4)2", "note": "The double hybrid lies 1.77 eV outside the other functionals' range for this value. Either side may be wrong, as where one determinant describes a species badly. In ωB97M-V, CoCp(C2H4)2⁻ is a mixture of spins (⟨S²⟩ is 1.12, against 0.75 for a pure doublet), and no energy is corrected for that.", "ωB97M-V": 0.44, "PBE0-D3(BJ)": 0.46, "r²SCAN-D4": 0.29, "B2GP-PLYP-D3(BJ)": -1.48}, {"member": "RhCp(C2H4)2", "note": "In ωB97M-V the anion lies above the neutral and a free electron, so it's at best metastable.", "ωB97M-V": -0.1, "PBE0-D3(BJ)": -0.12, "r²SCAN-D4": 0.0, "B2GP-PLYP-D3(BJ)": -0.21}, {"member": "IrCp(C2H4)2", "note": "In ωB97M-V the anion lies above the neutral and a free electron, so it's at best metastable.", "ωB97M-V": -0.58, "PBE0-D3(BJ)": -0.52, "r²SCAN-D4": -0.35, "B2GP-PLYP-D3(BJ)": -0.55}], "agreement": {"margin": 0.05, "all methods": {"on_each_member's_sign": {"agree": 1, "disagree": 1, "too_close_to_tell": 1}, "on_each_pair's_order": {"agree": 1, "disagree": 2}}, "PBE0-D3(BJ) against ωB97M-V": {"on_each_member's_sign": {"agree": 3, "disagree": 0}, "on_each_pair's_order": {"agree": 3, "disagree": 0}, "mean_difference": 0.02, "mean_absolute_difference_as_percent_of_the_mean_size": 8.9, "mean_absolute_difference_in_changes_between_members_as_percent_of_their_mean_size": 7.8}, "r²SCAN-D4 against ωB97M-V": {"on_each_member's_sign": {"agree": 2, "disagree": 0, "too_close_to_tell": 1}, "on_each_pair's_order": {"agree": 3, "disagree": 0}, "mean_difference": 0.06, "mean_absolute_difference_as_percent_of_the_mean_size": 42.9, "mean_absolute_difference_in_changes_between_members_as_percent_of_their_mean_size": 37.3}, "B2GP-PLYP-D3(BJ) against ωB97M-V": {"on_each_member's_sign": {"agree": 2, "disagree": 1}, "on_each_pair's_order": {"agree": 1, "disagree": 2}, "mean_difference": -0.667, "mean_absolute_difference_as_percent_of_the_mean_size": 183.9, "mean_absolute_difference_in_changes_between_members_as_percent_of_their_mean_size": 191.2}}}, {"quantity": "the peak of the total cross section for ionisation by electrons, in Å²", "methods_and_checks": ["The binary-encounter-Bethe (BEB) model, on PySCF's Hartree–Fock orbitals with its threshold moved to DFT's ionisation energy, or on G₀W₀'s levels from ωB97X-D3(BJ). Both have core potentials beyond Ne. On 1 measured peak cross section of a transition metal's compound, BEB on Hartree–Fock's levels is off by 0.30 Å² (2.0%), but that is too few to judge."], "members": [{"member": "CoCp(C2H4)2", "BEB on Hartree–Fock's levels": 24.2, "BEB on G₀W₀'s levels": 28.5}, {"member": "RhCp(C2H4)2", "BEB on Hartree–Fock's levels": 26.7, "BEB on G₀W₀'s levels": 31.8}, {"member": "IrCp(C2H4)2", "BEB on Hartree–Fock's levels": 27.4, "BEB on G₀W₀'s levels": 32.4}], "agreement": {"BEB on G₀W₀'s levels against BEB on Hartree–Fock's levels": {"on_each_member's_sign": {"agree": 3, "disagree": 0}, "on_each_pair's_order": {"agree": 3, "disagree": 0}, "mean_difference": 4.8, "mean_absolute_difference_as_percent_of_the_mean_size": 18.4, "mean_absolute_difference_in_changes_between_members_as_percent_of_their_mean_size": 25.0}}}, {"quantity": "the mean static electronic polarisability, in Å³", "methods_and_checks": ["ωB97M-V without its VV10 term, in PySCF, with all electrons in x2c-TZVPPall and diffuse functions. The polarisability is the electronic part alone, from the dipole in small static fields. The check that follows covers only the members that are marked as within it. On 16 measured polarisabilities (of hydrides, halides, three metallocenes and OsO4), ωB97M-V is off by a mean of 0.31 Å³ (3.6%), which passes the limit of 6% that was set beforehand, as do its trends."], "members": [{"member": "CoCp(C2H4)2", "ωB97M-V": 19.0}, {"member": "RhCp(C2H4)2", "ωB97M-V": 20.2}, {"member": "IrCp(C2H4)2", "ωB97M-V": 20.1}]}]}